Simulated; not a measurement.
{"material": "amorphous Al₅₄Ba₂₅Si₁₆Zr₅ oxide", "nominal_atomic_percent": {"Al": 21.77, "Ba": 10.08, "O": 59.68, "Si": 6.45, "Zr": 2.02}, "how_its_cells_were_made": "The learned potential PET-MAD-S 1.6 cooled 6 melts of about 101 atoms (starting temperature 3200 to 4100 K) at 71 to 90 K/ps, with its pressure corrected to DFT's, to 45% of their starting temperature, and then to 300 K in a few ps. VASP, in r²SCAN+rVV10 without spin, then relaxed each glass's atoms and volume at 0 K. Springs kept the hot anions from pairing. So fast a quench leaves more disorder than a real glass has, and the composition may really crystallise or unmix.", "cell": "Number 3 of 6. One cell's values scatter about the glass's.", "atoms_in_the_cell": {"Al": 22, "Ba": 10, "O": 59, "Si": 6, "Zr": 2}, "structure": {"method": "A learned potential's quench, last relaxed in r²SCAN+rVV10 by our DFT code.", "cubic_cell_side_angstrom": 11.384, "positions_angstrom": {"Al": [[8.02, 7.6, 8.06], [5.77, 6.68, 10.35], [9.0, 2.86, 8.87], [6.83, 3.8, 10.9], [3.6, 4.97, 2.32], [1.61, 3.9, 4.43], [3.53, 10.13, 9.25], [9.6, 3.2, 0.46], [2.44, 2.28, 0.5], [10.2, 4.43, 4.17], [2.94, 6.96, 8.92], [5.79, 1.24, 4.23], [9.28, 6.15, 2.05], [4.84, 2.17, 1.52], [1.02, 5.36, 7.4], [0.85, 3.3, 10.0], [2.78, 5.52, 10.94], [2.71, 6.03, 5.31], [4.37, 10.91, 6.47], [0.97, 11.29, 10.46], [4.63, 3.73, 5.33], [8.72, 9.94, 7.95]], "Ba": [[4.36, 10.33, 1.04], [1.3, 9.16, 7.0], [5.41, 7.59, 6.55], [9.3, 1.79, 5.38], [1.99, 0.69, 4.07], [8.75, 9.69, 0.13], [10.42, 6.32, 10.21], [2.89, 2.18, 7.73], [8.47, 9.79, 4.24], [1.0, 7.43, 2.25]], "O": [[1.4, 1.64, 10.32], [8.38, 2.93, 10.54], [3.41, 8.55, 8.54], [8.6, 3.74, 3.82], [9.85, 10.91, 7.05], [2.96, 6.09, 1.15], [5.46, 7.84, 0.28], [5.23, 3.28, 6.93], [7.93, 8.87, 6.8], [7.74, 2.53, 7.69], [7.33, 0.52, 4.54], [2.58, 9.62, 2.99], [2.29, 3.84, 10.94], [1.27, 1.44, 1.62], [2.42, 5.24, 3.59], [1.12, 3.99, 8.43], [4.78, 8.19, 3.57], [6.74, 5.51, 11.2], [9.96, 4.42, 5.92], [4.35, 5.46, 5.49], [5.28, 5.43, 2.6], [7.21, 9.03, 2.16], [6.54, 7.32, 8.92], [7.68, 10.89, 9.02], [10.93, 6.32, 7.5], [2.98, 3.01, 5.07], [6.33, 3.07, 1.11], [5.61, 1.17, 8.37], [11.19, 11.0, 0.38], [2.43, 6.47, 7.3], [10.31, 1.77, 8.48], [5.93, 3.49, 9.45], [5.81, 3.11, 4.12], [0.23, 10.85, 8.91], [9.89, 7.45, 1.06], [10.91, 3.85, 10.93], [1.63, 6.52, 10.01], [0.11, 3.22, 3.97], [10.88, 11.34, 3.06], [9.46, 4.5, 8.54], [8.3, 6.25, 7.01], [4.14, 6.05, 9.86], [3.94, 1.4, 0.23], [4.55, 0.85, 5.42], [9.94, 1.75, 1.31], [10.48, 5.91, 3.3], [5.16, 10.45, 9.85], [7.67, 6.3, 2.8], [1.27, 5.03, 5.72], [2.36, 7.66, 4.72], [2.41, 10.32, 10.57], [3.47, 3.26, 1.88], [3.16, 11.04, 7.77], [8.87, 4.56, 1.32], [5.73, 10.23, 7.3], [0.67, 0.81, 6.61], [3.64, 9.64, 5.49], [5.1, 0.88, 2.66], [9.19, 8.55, 9.03]], "Si": [[9.61, 5.35, 7.16], [11.01, 0.48, 7.78], [3.38, 8.81, 4.12], [11.14, 0.71, 1.65], [6.18, 2.69, 8.08], [6.11, 11.03, 8.67]], "Zr": [[7.05, 4.27, 2.72], [6.06, 7.43, 2.11]]}}, "density": {"method": "The volume that VASP's r²SCAN+rVV10 gave after the learned potential's quench.", "known_error": "It was 4% from the measured density (root mean square) in 45 oxide glasses and dense films.", "g_per_cm3": 3.67}, "thermal_conductivity": {"method": "Calculated by the harmonic theory of Allen and Feldman, in r²SCAN+rVV10 without spin, by our plane-wave PAW DFT code. That relaxed the cell's atoms again at its volume, to 0.003 eV/Å, and found its force constants by perturbation theory, at 500 eV and Γ. They were interpolated to 4×4×4 wavevectors, with the long-ranged forces of the Born charges. A mode's diffusivity sums its couplings to the others by the heat flux, and we gave that sum's delta function a Gaussian's standard deviation of 1.3 meV, which is four spacings of the lower half of the modes. The modes have Bose–Einstein statistics, and the structure is frozen at every temperature. Anharmonicity, the long free paths of sound waves, any electrons' heat and a film's interfaces are left out.", "known_error": "It usually reads low, and it failed its check on films. For about 55 bulk oxide glasses at room temperature, it gave a median 0.8 of the measured value, and 0.65 to 1.1 for eight in ten. About a quarter of those were measured as diffusivities, which we multiplied by our own heat capacities. For 19 oxide and nitride films the median was 0.8 too, but that range was 0.5 to 1.6, and it predicted the changes between one laboratory's films no better than assuming none. In–Zn and In–Ga–Zn oxides read 0.45 to 0.75, and no oxide of Hf or Zr could be checked. Other temperatures are nearly unchecked, and the cold values can be much lower still, as Si₃N₄'s was at 100 K.", "at_300_k_w_per_m_k": 0.694, "along_x_y_and_z_at_300_k_w_per_m_k": [0.726, 0.647, 0.709], "by_temperature_w_per_m_k": {"100 K": 0.347, "150 K": 0.481, "200 K": 0.576, "250 K": 0.644, "300 K": 0.694, "400 K": 0.759, "500 K": 0.797, "600 K": 0.82}}, "dielectric_response": {"method": "Perturbation theory in r²SCAN+rVV10 by our DFT code, on a shifted 2×2×2 mesh, with the ions' part from the harmonic modes at Γ. One soft mode can dominate that part in a cell.", "known_error": "These weren't themselves checked against measurements. In 356 oxide cells both constants were a median 2% above those of a method in VASP, whose static constant erred by about 25% against measured oxides. That one was 1.6 to 1.8 times too high for five of nine films with much La or Zr, and only 0.4 to 0.6 of the four highest measured constants, those of Nb₂O₅, SrTa₂O₆, LaLuO₃ and a bismuth borate.", "electronic_dielectric_constant": 2.78, "static_dielectric_constant": 9.1, "mean_born_charges_e": {"Al": 2.59, "Ba": 2.62, "O": -1.87, "Si": 3.06, "Zr": 4.33}}, "run_times": ["r²SCAN+rVV10 relaxation, perturbation theory with a field and Allen–Feldman sums in our DFT code (99 atoms): 483 s on 16 vCPUs (AMD EPYC)."]}